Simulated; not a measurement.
{"formula": "BaZrTeO6", "space_group": "P-31c", "property": "effective masses", "method": {"name": "r²SCAN without spin–orbit coupling or phonons, as the bare bands' conductivity masses, averaged over each edge's carriers at 300 K", "program": "The DFT code and BoltzTraP2 26.3.1", "known_error": "We have no test on bands as narrow as its holes', whose masses depend strongly on the functional, and whose real carriers often hop as small polarons, while in our tests the electrons' masses of 12 semiconductors were 8% off HSE06's."}, "notes": ["A carrier's mass is the harmonic mean over directions.", "The distance to the next band is the least at one k-point, among the states within 0.1 eV of the edge.", "The remaining notes are on the crystal's structure and ground state.", "The gap in r²SCAN is typically 20 to 30% too narrow, by our tests."], "values": {"electron_mass_mₑ": 0.82, "electron_masses_by_direction_mₑ": {"in the ab plane": 0.59, "along c": 3.7}, "electron_density_of_states_mass_mₑ": 0.97, "effective_density_of_conduction_states_at_300_K_per_cm3": 2.4e+19, "conduction_bottom_at": "Γ", "distance_to_the_next_conduction_band_eV": 0.0, "hole_mass_mₑ": 3.4, "hole_masses_by_direction_mₑ": {"in the ab plane": 3.4, "along c": 3.5}, "hole_density_of_states_mass_mₑ": 4.5, "effective_density_of_valence_states_at_300_K_per_cm3": 2.4e+20, "valence_top_at": "Γ", "distance_to_the_next_valence_band_eV": 0.04}, "structure": {"cell": {"a": 5.452, "c": 11.33}, "sites": [["Ba", "2b", 0, 0, 0], ["Zr", "2c", "1/3", "2/3", 0.25], ["Te", "2d", "2/3", "1/3", 0.25], ["O", "12i", 0.0236, 0.3977, 0.6527]], "relaxed_in": "r²SCAN", "starting_structure": "a calculated one from the Alexandria database"}, "ground_state": {"method": "r²SCAN", "program": "dft", "energy_above_hull_meV_per_atom": 12, "magnetic_order": "none"}, "run_times": {"this_property": ["r²SCAN single point with band energies (18 atoms, 48 k-points, bands at 35 k-points): 20 s on 4 vCPUs (AMD EPYC).", "r²SCAN single point with band energies, 4 runs (18 atoms, 48 k-points): from 12 s (bands at 110 k-points) to 30 s (bands at 320 k-points) on 16 vCPUs (AMD EPYC), summing to 90 s.", "BoltzTraP2, band interpolation and Boltzmann transport (18 atoms, 8 bands, 282 irreducible k-points): 5 s on 4 vCPUs (AMD EPYC).", "Together these used 26 vCPU-minutes."]}}